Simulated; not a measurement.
{"formula": "MgAmSi2O6", "space_group": "C2/c", "property": "band gap", "method": {"name": "HSE06, without phonons or spin–orbit coupling", "program": "our DFT code", "known_error": "We have no test on such magnets, and in our tests on four magnetic dioxides of actinides HSE06 missed the measured gap by 0.3 eV on average."}, "notes": ["Whether the gap is direct is judged in the zone of the magnetic cell, which is twice as large as the crystal's primitive cell and folds its bands.", "With americium this gap may depend on the code: in our one test, of its diiodide, VASP's was 0.4 eV narrower than our DFT code's.", "HSE06 with spin–orbit coupling isn't set up here for magnets.", "Spin–orbit coupling, which is left out, splits a partly filled f shell, and may change this gap markedly.", "The remaining notes are on the crystal's structure and ground state.", "Nearly all the compounds of Am from which the hull is built are copies of like elements' compounds, so a missing competing phase is likelier than usual.", "A partly filled 5f shell has several states in r²SCAN, and a calculation can end in one that is up to 0.1 eV per atom above the lowest, with another gap and another ranking of the magnetic orders. In our tests against measurement, r²SCAN bound trivalent americium too weakly, by about 0.8 eV for each Am atom, and tetravalent by 0.4. So it can make americium divalent where it really isn't.", "The ground state's moments on americium are the spins alone, without the orbital moments that spin–orbit coupling brings. In trivalent americium, the usual kind, the orbital moment cancels the spin, so americium may really have no moment.", "r²SCAN puts the filled 5f levels of americium too high and the empty ones too low, so the real gap may be much wider than r²SCAN's, as it was by 1.5 to 2 eV in our tests of three dioxides.", "The ground state's band edges weren't searched for again with spin–orbit coupling, so its gap with that may be too wide. The ground state's two gaps alone don't show whether spin–orbit coupling has inverted the bands.", "r²SCAN can choose the wrong magnetic order, or give one to a crystal that really has none."], "caution": "The crystal's structure or ground state is in some doubt; see the notes after the results.", "structure": {"cell": {"a": 9.877, "b": 9.21, "c": 5.312, "beta": 104.71}, "sites": [["Mg", "4e", 0, 0.0927, 0.25], ["Am", "4e", 0, 0.6934, 0.25], ["Si", "8f", 0.2191, 0.4087, 0.2887], ["O", "8f", 0.1133, 0.0792, 0.6346], ["O", "8f", 0.1456, 0.2551, 0.2125], ["O", "8f", 0.1576, 0.4861, 0.5224]], "relaxed_in": "r²SCAN", "starting_structure": "a guess, made by putting other elements into another crystal's structure, with its cell estimated from like compounds, by learned potentials and a fit to DFT's volumes"}, "values": {"band_gap_eV": 1.97, "gap_type": "indirect, but nearly direct", "least_direct_gap_eV": 1.99, "band_gap_with_spin_orbit_eV": null}, "ground_state": {"method": "r²SCAN", "program": "our DFT code", "energy_above_hull_meV_per_atom": 28, "band_gap_eV": 0.63, "band_gap_with_spin_orbit_eV": 0.11, "magnetic_order": "antiferromagnetic", "kind_of_order_is_decided_in_this_method": false}, "notes_on_the_results": {"notes": ["The remaining notes are on the crystal's structure and ground state.", "The magnetic order is undecided, since the lowest states are too close to rank with confidence.", "The gap depends on the order: in r²SCAN and on the same k-points, another state, with a net moment of 7.0 μB per formula unit, has a gap that is 0.16 eV narrower."]}, "run_times": {"this_property": ["Our DFT code, HSE06 single point with band energies (40 atoms, 20 k-points, bands at 6 k-points, spin-polarised): 20 min on 16 vCPUs (Intel Xeon).", "Our DFT code, PBEsol+U single point (40 atoms, 6 k-points, spin-polarised): 36 s on 4 vCPUs (Intel Xeon).", "Our DFT code, HSE06 single point (40 atoms, 20 k-points, spin-polarised): 10 min on 16 vCPUs (Intel Xeon).", "Together these used 8.2 vCPU-hours."]}}